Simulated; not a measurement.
{"formula": "Ni2CrSnO6", "space_group": "R3", "property": "magnetic moments under pressure", "method": {"name": "r²SCAN+U (U = 2.4 eV on Ni and 1 eV on Cr), from cells of slightly less and more volume with the shape and atoms relaxed, at 0 K", "program": "dft", "known_error": "In our tests of r²SCAN on three strongly magnetic metals, the net moment's fall with pressure was within 12% of the measured one in two of them, but three times too small in YFe₂, and in 29 crystals whose d ln m/d ln V was 1 or more, another meta-GGA found no magnetic order in half, and typically differed by a factor of two in the rest."}, "notes": ["The values leave out spin–orbit coupling.", "The remaining notes are on the crystal's structure and ground state.", "r²SCAN+U can choose the wrong magnetic order, or give one to a crystal that really has none."], "caution": "The crystal's structure or ground state is in some doubt; see the notes after the results.", "structure": {"cell": {"a": 5.084, "c": 13.726}, "sites": [["Ni", "3a", 0, 0, 0], ["Ni", "3a", 0, 0, 0.4979], ["Cr", "3a", 0, 0, 0.6976], ["Sn", "3a", 0, 0, 0.2021], ["O", "9b", -0.0088, 0.6862, 0.0975], ["O", "9b", 0.0047, 0.299, 0.6006]], "relaxed_in": "r²SCAN+U (U = 2.4 eV on Ni and 1 eV on Cr)", "starting_structure": "a calculated one from the Alexandria database"}, "values": {"log_moment_slope_with_log_volume": 0.27, "hydrostatic_bulk_modulus_GPa": 206}, "ground_state": {"method": "r²SCAN+U", "program": "dft", "energy_above_hull_meV_per_atom": 71, "magnetic_order": "ferromagnetic"}, "notes_on_the_results": {"notes": ["With 2% less and more volume (steps of 0.02 in ln V), and the shape and atoms relaxed, in the same magnetic order, the pressure changes by +4.30 and −3.93 GPa, which is a bulk modulus of 206 GPa. Each 1% of volume changes a by 0.31% and c by 0.38%.", "The integral of the spin density's size, which is 0.63 μB per atom, changes by −0.52% when squeezed and by +0.57% when stretched, so d ln m/d ln V is 0.27. The net moment doesn't change.", "The remaining notes are on the crystal's structure and ground state.", "The gap depends on the magnetic order: on the k-points of the final runs in r²SCAN+U, an order with opposed spins at +15.7 meV per Ni or Cr atom has a gap of about 0.3 eV, where the given order has none.", "The crystal comes out as a metal with its U, which suits insulators: a U favours moments, and an order of charges or orbitals that would open a gap can be missed."]}, "run_times": {"this_property": ["r²SCAN+U relaxation in a fixed cell, 5 runs (10 atoms, 10×10×10 k-mesh, spin-polarised): from 27 s (3 steps) to 83 s (5 steps) on 16 vCPUs, summing to 4.5 min."]}}